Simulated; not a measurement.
{"formula": "Sr3ZnGe2", "space_group": "Pnma", "property": "plasma frequency and Fermi velocity", "method": {"name": "r²SCAN", "program": "The DFT code and BoltzTraP2 26.3.1", "known_error": "In our tests on 28 metals, its plasma frequencies missed the measured ones by 13% in the median and were mostly too high, most of all in the magnets Fe and FeSn, at 1.7 and 2.6 times the measured."}, "notes": ["BoltzTraP2 interpolated the bands from 162 irreducible k-points. The sums over the Fermi surface are at 300 K, without spin–orbit coupling. The plasma frequency is Drude's, unscreened. All electrons are taken to have one mean free path λ, which isn't calculated. Correlations that make electrons heavier are left out."], "caution": "Some of these results are doubtful; see the notes after them.", "structure": {"cell": {"a": 12.473, "b": 4.503, "c": 12.757}, "sites": [["Sr", "4c", 0.062, 0.25, 0.1202], ["Sr", "4c", 0.1988, 0.25, 0.8122], ["Sr", "4c", 0.3756, 0.25, 0.0596], ["Zn", "4c", 0.1306, 0.25, 0.3709], ["Ge", "4c", 0.304, 0.25, 0.485], ["Ge", "4c", 0.4648, 0.25, 0.8169]], "relaxed_in": "r²SCAN", "starting_structure": "a calculated one from the Alexandria database"}, "values": {"plasma_frequency_eV": 1.23, "rms_fermi_velocity_1e5_m_per_s": 2.22, "resistivity_times_mean_free_path_1e-16_ohm_m2": 89.5, "lowest_plasma_frequency_eV": 0.47, "highest_plasma_frequency_eV": 2.01, "resistivity_times_mean_free_path_along_best_axis_1e-16_ohm_m2": 38.0, "resistivity_times_mean_free_path_along_worst_axis_1e-16_ohm_m2": 296}, "ground_state": {"method": "r²SCAN", "program": "dft", "energy_above_hull_meV_per_atom": 47, "magnetic_order": "none"}, "notes_on_the_results": {"notes": ["The plasma frequency is 2.01 eV along b, 0.52 along a and 0.47 along c, with a root mean square of 1.23. On their own k-mesh, these sums have 0.35 states per eV and atom at the Fermi level.", "The resistivity times λ is 38.0 × 10⁻¹⁶ Ω m² along b, 262 along a and 296 along c, with a harmonic mean of 89.5.", "Its free electrons move almost only along one direction. Such a metal often opens a gap by a Peierls distortion, which needs a larger cell or less symmetry than the relaxation allows."]}, "run_times": {"this_property": ["r²SCAN single point with band energies, 5 runs (24 atoms, 84 k-points): from 25 s (bands at 28 k-points) to 84 s (bands at 320 k-points) on 16 vCPUs, summing to 5.0 min.", "BoltzTraP2, band interpolation and Boltzmann transport, 3 runs (24 atoms, 8 bands): from 2 s (28 irreducible k-points) to 3 s (162 irreducible k-points) on 4 vCPUs (AMD EPYC), summing to 8 s.", "Together these used 80 vCPU-minutes."]}}